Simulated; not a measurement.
{"formula": "Cu2ZnSiS4", "space_group": "I-42m", "property": "point defect", "of": {"defect": "Cu on Zn's site"}, "method": {"name": "DD-RSH-CAM supercell at one k-point, with the atoms held where r²SCAN left them after a search in PBEsol, and corrected for its size", "program": "VASP 6.6.1, with our DFT code for the band gap and the permittivities, and pydefect 0.10.1 for the correction"}, "notes": ["Charges from +1 to −3 were calculated, in a supercell of 48 atoms whose images lie 9.8 Å apart. There, at one mean-value k-point, away from Γ, VASP relaxed 17 defect structures with PBEsol, and then, with r²SCAN, the best at each charge that the defect held. A relaxation stops, often at its first step in the second functional, once it is predicted to gain under 4 meV more in the first or 8 meV in the second, and that gain is counted. One that runs out of steps may have up to 50 meV left. The size correction (after Kumagai and Oba) uses a static permittivity of 8.4 to 9.4 by axis.", "VASP then ran DD-RSH-CAM on five of the defect's structures and on the perfect cell, with the atoms held. Those are the states that were stable in r²SCAN or might become so, with any other spin that lay lowest in PBEsol but that neither of the two could hold, and the hybrid hasn't tested any other charge. The valence-band top is the perfect cell's highest level, moved by r²SCAN's step from its k-point to the true top, and the gap of 3.2 eV is DD-RSH-CAM's by our DFT code. DD-RSH-CAM's share of exact exchange falls from 100% at short range to 15% at long range, which is the inverse of the crystal's electronic permittivity, and is half way between at 0.4 Å. In our tests DD-RSH-CAM gives Cu₂O its measured gap, but makes those of CuCl, CuBr and CuI 0.5 to 0.8 eV too wide.", "Where Cu has a partly filled d or f shell, its levels are less sure, since its structures and spins come from semilocal functionals, and a hybrid too can misplace such a shell.", "Each charge's spin was chosen at a k-point that splits degenerate levels, and in PBEsol unless another came close there, so a higher one may be the true one. Only the nearest neighbours are listed, so longer bonds may be left out.", "The remaining notes are on the crystal's structure and ground state.", "r²SCAN puts Cu's and Ag's filled d levels too high, so such a compound's gap is typically 0.6 to 1.1 eV too narrow, and can close."], "caution": "Some of these results are doubtful; see the notes after them.", "values": {"host_band_gap_eV": 3.18, "stable_charges": [1, 0, -1], "transition_levels": [{"charges": "+1/0", "above_valence_band_eV": 0.21, "below_conduction_band_eV": 2.96}, {"charges": "0/-1", "above_valence_band_eV": 1.21, "below_conduction_band_eV": 1.96}]}, "structure": {"cell": {"a": 5.225, "c": 10.486}, "sites": [["Cu", "4d", 0, 0.5, 0.25], ["Zn", "2a", 0, 0, 0], ["Si", "2b", 0, 0, 0.5], ["S", "8i", 0.2333, 0.2333, 0.3772]], "relaxed_in": "r²SCAN", "starting_structure": "a calculated one from the Alexandria database"}, "ground_state": {"method": "r²SCAN", "program": "our DFT code", "energy_above_hull_meV_per_atom": 0, "magnetic_order": "none"}, "notes_on_the_results": {"notes": ["As the Fermi level rises through the gap, the defect's charge goes from +1 to 0, then −1. (+1/0) lies 0.21 eV above the valence-band top and 2.96 eV below the conduction-band bottom. (0/−1) lies 1.21 eV above the valence-band top and 1.96 eV below the conduction-band bottom.", "Counting from the valence-band top, the study from r²SCAN's energies, in HSE06's gap of 2.5 eV, has (0/−1) at 0.80 eV. That puts (0/−1) 1.74 eV below HSE06's conduction-band bottom.", "At a charge of −1, it has 4 S at 2.31 Å, where Zn had 4 S at 2.35 Å. At a charge of 0, with one unpaired electron and 87% of the atoms' spin on one Cu, it has 4 S at 2.30 to 2.38 Å, where Zn had 4 S at 2.35 Å. At a charge of +1, with two unpaired electrons and 86% of the atoms' spin on two Cu, it has 4 S at 2.28 to 2.32 Å, where Zn had 4 S at 2.35 Å.", "At a charge of +1, DD-RSH-CAM leaves a force of 1.2 eV/Å, net of any in the perfect cell, on an atom, so that state might gain up to some tenths of an eV by relaxing.", "Another form of this crystal is 4 meV per atom lower, so this one may be unstable to a distortion that this supercell can't hold."], "on_the_method": {"known_error": "This sort of defect wasn't checked systematically, but donors' levels deeper than 0.1 eV were 0.4 eV from measured ones on average, and anion vacancies' 0.2 eV."}}, "run_times": {"this_property": ["Our DFT code, r²SCAN DFPT permittivity and Born charges with their ground state (8 atoms, 5×5×5 k-mesh, further k-points of its own for the field's response): 40 s on 4 vCPUs (AMD EPYC).", "Our DFT code, RPA@r²SCAN dielectric matrix at one q-point with its ground state (8 atoms, 9 k-points, 1,285 empty bands, 150 eV screening cutoff): 37 s on 16 vCPUs (AMD EPYC).", "Our DFT code, DD-RSH-CAM single point (8 atoms, 75 k-points): 26 s on 16 vCPUs (AMD EPYC).", "Our DFT code, DD-RSH-CAM's screened stand-in single point with band energies (8 atoms, 75 k-points, bands at 3 k-points): 53 s on 16 vCPUs (AMD EPYC).", "Our DFT code, r²SCAN single point (8 atoms, 75 k-points): 6 s on 4 vCPUs (AMD EPYC).", "Our DFT code, HSE06 single point with band energies (8 atoms, 75 k-points, bands at 3 k-points): 46 s on 16 vCPUs (AMD EPYC).", "Our DFT code, r²SCAN single point with band energies (8 atoms, 147 k-points, bands at 4 k-points): 6 s on 4 vCPUs (AMD EPYC).", "Our DFT code, r²SCAN DFPT Γ-point phonons, permittivity and Born charges with their ground state (8 atoms, 5×5×5 k-mesh, further k-points of its own for the field's response): 24 s on 16 vCPUs (AMD EPYC).", "pydefect, finite-size charge corrections, 24 runs: 2 to 3 s each on 4 vCPUs, summing to 50 s.", "Its runs, timed or not, include those on the perfect crystal, and the semilocal search for the defect's structures."]}}